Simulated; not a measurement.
{"formula": "Sr2Ga3Ge", "space_group": "Fmmm", "property": "orbital make-up of the electronic states", "method": {"name": "r²SCAN, with Löwdin's projections of the states", "program": "our DFT code", "known_error": "In our tests on 61 crystals, our DFT code and VASP agreed within 0.05 eV on a centre and 1 point on a share nine times in ten, but another choice of orbitals often changes a share by 10 to 60% of itself, and typically moves a centre by 0.1 eV, or by 0.3 for an early metal's d and 0.7 for a metal's p."}, "notes": ["Our DFT code projects the states on free atoms' orbitals, made orthogonal by Löwdin's method, and our own script averages over energy, so counts and shares are approximate.", "A shell's centre is the mean energy of the middle 80% of its filled states, over all its element's atoms, and its marks are the means around their 10% and 90% points. Its count includes its share of the bonds, so a formally empty shell has one too.", "Energies are from the Fermi level, and states are counted down to −17 eV. A shell may have gaps between its marks, so its centre is a mean and needn't be a level. Weight in a distant band can pull a mark far out, and the centre too.", "Densities of states are of both spins, and are converged to about 5%, except beside narrow peaks and in dips. Those at the Fermi level are averaged over about 0.1 eV, so beside a steep edge they take in its tail.", "The rest of the states lies in shells that aren't named, such as most elements' outer s, or in no orbital, as between the atoms. Most metals' empty p shells aren't projected on, so their neighbours' counts and shares take in part of that weight.", "The empty d shell of Sr is projected on for the shares, and not for the counts.", "The d shell of Sr is wide enough to take in part of the neighbours' states, so its weight at the Fermi level can be too high."], "structure": {"cell": {"a": 8.566, "b": 9.512, "c": 14.837}, "sites": [["Sr", "8f", 0.25, 0.25, 0.25], ["Sr", "8h", 0, 0.2436, 0], ["Ga", "8i", 0, 0, 0.3346], ["Ga", "16n", 0.2477, 0, 0.4171], ["Ge", "8i", 0, 0, 0.1672]], "relaxed_in": "r²SCAN", "starting_structure": "a calculated one from the Open Quantum Materials Database"}, "values": {"filled_shells": {"Ga 4s": {"electrons_per_atom": 1.1, "centre_eV": -6.91, "lower_mark_eV": -9.6, "upper_mark_eV": -3.4}, "Ga 4p": {"electrons_per_atom": 2.6, "centre_eV": -2.56, "lower_mark_eV": -7.4, "upper_mark_eV": -0.6}, "Ge 4s": {"electrons_per_atom": 1.3, "centre_eV": -8.9, "lower_mark_eV": -10.1, "upper_mark_eV": -4.7}, "Ge 4p": {"electrons_per_atom": 3.3, "centre_eV": -2.65, "lower_mark_eV": -6.5, "upper_mark_eV": -0.8}}, "states_at_the_fermi_level_per_eV_per_atom": 0.22, "mean_states_per_eV_per_atom_in_ranges_from_the_fermi_level": {"−1.5 to 0 eV": 0.44, "−0.3 to 0 eV": 0.26, "0 to 0.3 eV": 0.21, "0 to 1.5 eV": 0.33}, "shares_at_the_fermi_level_percent": {"Sr 4d": 46, "Ga 4p": 38, "Ge 4p": 13, "the rest": 3}, "states_at_the_fermi_level_per_eV_per_atom_of_its_element": {"Sr 4d": 0.3, "Ga 4s": 0.002, "Ga 4p": 0.17, "Ge 4s": 0.003, "Ge 4p": 0.17}}, "ground_state": {"method": "r²SCAN", "program": "our DFT code", "energy_above_hull_meV_per_atom": 0, "magnetic_order": "none"}, "notes_on_the_results": {"notes": ["Within 1.5 eV of the Fermi level the density of states, per eV and atom and averaged over about 0.1 eV, is highest (0.65) at the lower end of that range. Within 1.5 eV of the Fermi level it is lowest (0.20) at +0.10 eV."]}, "run_times": {"this_property": ["Our DFT code, r²SCAN single point with density of states, 2 runs (12 atoms, 6×6×6 k-mesh, 11×11×11 k-mesh for the density of states): 34 s each on 16 vCPUs (AMD EPYC).", "Of these, the runs added for the analysis of the shells (methods run: r²SCAN) used 9.1 vCPU-minutes.", "Of these, the runs added for the analysis of the Fermi level (methods run: r²SCAN) used 9.1 vCPU-minutes.", "A calculation may also rest on runs that weren't added for it."]}}